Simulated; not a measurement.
{"formula": "V4P3", "space_group": "Cmcm", "property": "magnetic ground state among collinear orders", "method": {"name": "r²SCAN", "program": "dft", "known_error": "On metals of V to Ni other than oxides and halides in our tests, it told rightly whether a magnet has a net moment or is an antiferromagnet in 82 of 96, made strong magnets' net moments 14% too large on average, and gave moments to 13 of 22 that have no magnetic order. Its competing phases and elements may have used one too. Put on one zero, their energies agreed within 0.13 meV per atom in nine of ten, but about one magnetic run in fifty ended in another state."}, "notes": ["The moments are spins alone, and a site's is that within a sphere whose radius is about 0.4 of its atom's shortest bond.", "A label such as V1 counts that element's sites, in the structure's order.", "r²SCAN can give a metal moments that are too large, or that the real one lacks, and can choose the wrong order."], "caution": "Some of these results are doubtful; see the notes after them.", "values": {"magnetic_order": "antiferromagnetic", "kind_of_order_is_decided_in_this_method": true, "net_moment_μB_per_formula_unit": 0.0, "site_moments_μB": {"V1": [0.39, -0.39], "V3": [0.86, -0.86], "V4": [0.65, -0.65], "V5": [0.19, -0.19]}, "list_of_orders": [{"order": "spins opposed in all of the V4–V4 pairs at 2.87 Å, all of the V3–V3 pairs at 3.07 Å, all of the V3–V4 pairs at 3.10 Å and none of the V3–V3 pairs at 3.25 Å (0.2 to 0.8 μB on only 4/5 of the V)", "energy_meV_per_magnetic_atom": -12.3}, {"order": "the ground state's order (spins opposed in all of the V1–V4 pairs at 2.78 Å, all of the V4–V4 pairs at 2.87 Å, all of the V3–V3 pairs at 3.07 Å, all of the V3–V4 pairs at 3.10 Å and none of the V3–V3 pairs at 3.25 Å)", "energy_meV_per_magnetic_atom": -12.2}, {"order": "spins opposed in all of the V1–V4 pairs at 2.78 Å, all of the V4–V4 pairs at 2.87 Å, none of the V3–V3 pairs at 3.07 Å, all of the V3–V4 pairs at 3.10 Å and none of the V3–V3 pairs at 3.25 Å", "energy_meV_per_magnetic_atom": -10.0}, {"order": "parallel spins (0.2 to 0.7 μB on only 4/5 of the V)", "energy_meV_per_magnetic_atom": 0}]}, "structure": {"cell": {"a": 3.24, "b": 13.178, "c": 17.332}, "sites": [["V", "4a", 0, 0, 0], ["V", "4c", 0, 0.0589, 0.25], ["V", "8f", 0, 0.2641, 0.1631], ["V", "8f", 0, 0.3359, 0.529], ["V", "8f", 0, 0.4647, 0.1196], ["P", "4c", 0, 0.4193, 0.25], ["P", "4c", 0, 0.6961, 0.25], ["P", "8f", 0, 0.0959, 0.1179], ["P", "8f", 0, 0.1594, 0.575]], "relaxed_in": "r²SCAN", "starting_structure": "a calculated one from the Materials Project"}, "ground_state": {"method": "r²SCAN", "program": "dft", "energy_above_hull_meV_per_atom": 0}, "notes_on_the_results": {"notes": ["By their coarse meshes of k-points, the list's energies can be several meV off.", "Learned potentials relaxed some other structures of this formula and put them higher, and DFT didn't calculate them, so one may still be lower.", "Spins are opposed in all of the V4–V4 pairs at 2.96 Å and in all of the V3–V3 pairs at 3.01 Å.", "This is the lowest state found from 18 collinear starts. The list's distances and energies, per magnetic atom, are from rougher runs with fewer k-points, on the structure relaxed from parallel spins. With the two compared states relaxed and with the full k-points, this state lies 15.8 meV per magnetic atom below parallel spins. The order that is lowest in the list has no final run to set against this one, so the pattern of the opposed spins is in doubt. The list leaves out further states, from −6.7 up. The atoms that count as magnetic here are half of the V."]}}